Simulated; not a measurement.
{"formula": "Sr2NiUO6", "space_group": "P2_1/c", "property": "band gap", "method": {"name": "HSE06, without phonons or spin–orbit coupling, but for the values that name the coupling", "program": "dft", "known_error": "In our tests on 44 magnetic insulators of 3d metals, HSE06 missed the measured gap, mostly an edge of absorption, by 0.7 eV on average, and was usually too wide."}, "notes": ["Excitations within a partly filled d shell can absorb light far below this gap.", "That is with the moments along c, and is only an estimate, since a magnet's band edges may be other states in the two methods.", "Coordinates of k are in the reciprocal axes of the conventional cell.", "The remaining notes are on the crystal's structure and ground state.", "r²SCAN+U can choose the wrong magnetic order, or give one to a crystal that really has none."], "structure": {"cell": {"a": 5.776, "b": 5.791, "c": 9.968, "beta": 125.13}, "sites": [["Sr", "4e", 0.2412, 0.0319, 0.7482], ["Ni", "2a", 0, 0, 0], ["U", "2d", 0.5, 0, 0.5], ["O", "4e", 0.1795, 0.2144, 0.4638], ["O", "4e", 0.2472, 0.7165, 0.4616], ["O", "4e", 0.322, 0.0157, 0.2504]], "relaxed_in": "r²SCAN+U (U = 2.4 eV on Ni and 1 eV on uranium)", "starting_structure": "a calculated one from the Materials Project"}, "values": {"band_gap_eV": 3.26, "gap_type": "indirect, but nearly direct", "valence_top_at": "zone-boundary point k = (0, 0.5, 0.5)", "conduction_bottom_at": "zone-boundary point k = (0.5, 0, 0)", "least_direct_gap_eV": 3.28, "least_direct_gap_at": "zone-boundary point k = (0, 0.5, 0.5)", "band_gap_with_spin_orbit_eV": 2.99, "sizes_of_the_largest_moments_within_atomic_spheres_μB": {"Ni": 1.71}}, "ground_state": {"method": "r²SCAN+U", "program": "dft", "energy_above_hull_meV_per_atom": 23, "band_gap_eV": 1.98, "band_gap_with_spin_orbit_eV": 1.71, "magnetic_order": "antiferromagnetic"}, "notes_on_the_results": {"notes": ["The gap with spin–orbit coupling is HSE06's, less the 0.27 eV that the coupling takes from the gap in r²SCAN+U on this structure."]}, "run_times": {"this_property": ["HSE06 single point with band energies (20 atoms, 30 k-points, bands at 7 k-points, spin-polarised): 8.9 min on 16 vCPUs (AMD EPYC)."]}}